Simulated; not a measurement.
{"formula": "AlAs", "space_group": "F-43m", "property": "the gap and the moments in a hybrid functional", "method": {"name": "a hybrid functional, starting from the crystal as relaxed in r²SCAN", "program": "dft", "settings": {"hybrid": "B3LYP"}, "run_in": "B3LYP", "as_run": ["The DFT code calculated the crystal as relaxed in r²SCAN, with no atom moved, in B3LYP, which has 20% exact exchange at every range, with parameters fitted to molecules."], "in_general": "Bands and any moments are made self-consistent in the hybrid from the ground state's magnetic order, with atoms held and without spin–orbit coupling. The less a crystal screens, the more exact exchange it needs. In our tests against 125 nonmagnetic solids' measured gaps, HSE06 was mostly nearer where PBE0 gave under 5 eV, which averaged 0.5 too wide. PBE0 was nearer above. Beyond 6.5 eV both fell short. The DFT code gives the levels and the moments, and our own scripts find the band edges among them."}, "notes": ["The DFT code calculated the crystal as relaxed in r²SCAN, with no atom moved, in B3LYP, which has 20% exact exchange at every range, with parameters fitted to molecules."], "structure": {"cell": {"a": 5.678}, "sites": [["Al", "4a", 0, 0, 0], ["As", "4c", 0.25, 0.25, 0.25]], "relaxed_in": "r²SCAN", "starting_structure": "a measured one from the Crystallography Open Database"}, "values": {"band_gap_by_B3LYP_in_eV": 2.75}, "notes_on_the_results": {"notes": ["Band gap (B3LYP): 2.75 eV, indirect, from Γ to X. The least direct gap is 3.21 eV, at Γ. r²SCAN's own gap is 1.81 eV, and its least direct gap is 2.63 eV."]}, "run_times": {"this_calculation": ["B3LYP single point with band energies (2 atoms, 6×6×6 k-mesh, bands at 1 k-point): 27 s on 16 vCPUs (Intel Xeon)."]}}